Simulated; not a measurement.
{"formula": "Sc8As3PSe4", "space_group": "R-3m", "property": "optical response and colour of a metal", "method": {"name": "r²SCAN", "program": "dft", "known_error": "In our tests on 21 metals, its reflectance near 633 nm missed the measured one by 4 percentage points in the median, but by 19 to 28 in copper, TiN and AuAl₂, and in an earlier test by 38 in VN."}, "notes": ["The spectrum is that of independent particles, without local fields or spin–orbit coupling. The free electrons' damping isn't calculated, but taken as 0.1 eV. The transitions between bands are smeared by 0.1 eV, and their lifetimes, which would smooth peaks and dips, are left out.", "A reflectance is a flat surface's at normal incidence, and the colour is that of its mirror reflection in daylight. They and ε are means over polarisations. The film is free-standing and has that mean ε, and the sunlight is AM1.5G. The sphere is far smaller than the wavelength, and a value for a range is a mean over photon energy.", "The lowest plasmon is taken as the first energy at which ε₁ rises through zero with an ε₂ under 2, or under 5 if that zero is sharp. The strongest peak of energy loss can lie far higher."], "structure": {"cell": {"a": 7.689, "c": 19.034}, "sites": [["Sc", "6c", 0, 0, 0.2451], ["Sc", "18h", 0.1634, 0.8366, 0.5771], ["As", "9d", 0.5, 0, 0.5], ["P", "3b", 0, 0, 0.5], ["Se", "3a", 0, 0, 0], ["Se", "9e", 0.5, 0, 0]], "relaxed_in": "r²SCAN", "starting_structure": "a calculated one from the Alexandria database"}, "values": {"unscreened_plasma_energy_of_free_electrons_eV": 4.27, "least_unscreened_plasma_energy_over_polarisations_eV": 3.71, "polarisation_of_plasmon_and_onset": "across c", "lowest_plasmon_eV": 1.43, "interband_onset_eV": null, "width_of_clear_window_above_plasmon_eV": 0.0, "reflectance_percent": {"450 nm": 33, "550 nm": 28, "633 nm": 25, "650 nm": 25}, "permittivity_at_633_nm": {"ε1": 5.8, "ε2": 5.2}, "interband_ε2": {"0.5 eV": 3.0, "0.75 eV": 4.4, "1 eV": 6.2, "1.25 eV": 3.6, "1.5 eV": 2.8, "2 eV": 5.1, "3 eV": 7.9, "5 eV": 10}, "colour_CIELAB": {"L*": 60, "a*": -1, "b*": -6, "C*": 6}, "sunlight_absorbed_by_an_opaque_piece_percent": 60, "daylight_through_a_10_nm_film_percent": 53, "width_of_hyperbolic_range_eV": 0.0, "absorption_of_a_small_sphere_in_water_um2_per_um3": {"400 to 700 nm": 12, "700 to 1350 nm": 16}, "mean_interband_ε2_from_800_to_2500_nm": 4.2}, "ground_state": {"method": "r²SCAN", "program": "dft", "energy_above_hull_meV_per_atom": 9, "magnetic_order": "none"}, "notes_on_the_results": {"notes": ["The free electrons' plasma energy is 4.27 eV (4.5 across c and 3.7 along c). The plasmon is given for light polarised across c, where the crystal conducts best. With the transitions between bands, the lowest plasmon lies at 1.43 eV, where that polarisation's ε₁ rises through zero and ε₂, with the free electrons' part, is 2.5. With such a loss a zero counts only if its width is under a fifth of its energy, and this one's width is 0.22 eV, which depends on the assumed damping. By axis, the lowest plasmons are: 1.43 eV across c and none under 8 eV (a zero at 1.38 eV is too damped) along c.", "Up to 8 eV, the mean ε₂ of the transitions between bands has local peaks of 7.7 at 0.9 eV and 10 at 5.0 eV. For light polarised across c, the ε₂ of the transitions between bands is already over 1 at 0.3 eV, the lowest energy that is looked at, so no onset is given. It is over 1 at the plasmon, so no clear window, in which it would stay under 1, opens there.", "At 633 nm, depending on the polarisation, it reflects 24% across c and 28% along c, a contrast of 4 points.", "Between 0.5 and 5 eV, a small sphere of it in water absorbs with its most prominent peak at 1.30 eV, where its cross-section for each volume is 38 μm² per μm³ and ε is −3.0 + 2.8i for the polarisation that absorbs most. The sphere's plasmon needs ε₁ near −3.5 and a small ε₂.", "From 5.50 eV to 6.47 eV, ε₁ is negative for one polarisation and positive for another, and that is the widest of several such stretches. But to count as hyperbolic it has to be larger in size than ε₂ in both, and no such range is 0.05 eV wide. Within that stretch it comes nearest at 6.22 eV, where ε is −0.85 + 5.7i across c and 0.85 + 5.9i along c."]}, "run_times": {"this_property": ["r²SCAN single point with independent-particle optics (16 atoms, 6×6×6 k-mesh, 235 bands, k·p interpolation between the k-points): 3.4 min on 4 vCPUs (AMD EPYC)."]}}